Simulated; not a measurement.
{"formula": "Ta2WBe2", "space_group": "P4/mbm", "property": "plasma frequency and Fermi velocity", "method": {"name": "r²SCAN", "program": "The DFT code and BoltzTraP2 26.3.1", "known_error": "In our tests on 28 metals, its plasma frequencies missed the measured ones by 13% in the median and were mostly too high, most of all in the magnets Fe and FeSn, at 1.7 and 2.6 times the measured."}, "notes": ["BoltzTraP2 interpolated the bands from 165 irreducible k-points. The sums over the Fermi surface are at 300 K, without spin–orbit coupling. The plasma frequency is Drude's, unscreened. All electrons are taken to have one mean free path λ, which isn't calculated. Correlations that make electrons heavier are left out."], "structure": {"cell": {"a": 6.378, "c": 3.308}, "sites": [["Ta", "4g", 0.1799, 0.6799, 0], ["W", "2b", 0, 0, 0.5], ["Be", "4h", 0.3838, 0.8838, 0.5]], "relaxed_in": "r²SCAN", "starting_structure": "a calculated one from the Open Quantum Materials Database"}, "values": {"plasma_frequency_eV": 4.6, "rms_fermi_velocity_1e5_m_per_s": 5.24, "resistivity_times_mean_free_path_1e-16_ohm_m2": 12.4, "lowest_plasma_frequency_eV": 3.97, "highest_plasma_frequency_eV": 5.64, "resistivity_times_mean_free_path_along_best_axis_1e-16_ohm_m2": 8.46, "resistivity_times_mean_free_path_along_worst_axis_1e-16_ohm_m2": 16.3}, "ground_state": {"method": "r²SCAN", "program": "dft", "energy_above_hull_meV_per_atom": 0, "magnetic_order": "none"}, "notes_on_the_results": {"notes": ["The plasma frequency is 3.97 eV in the ab plane and 5.64 along c, with a root mean square of 4.60. On their own k-mesh, these sums have 0.40 states per eV and atom at the Fermi level.", "The resistivity times λ is 16.3 × 10⁻¹⁶ Ω m² in the ab plane and 8.46 along c, with a harmonic mean of 12.4."]}, "run_times": {"this_property": ["r²SCAN single point with band energies (10 atoms, 350 k-points, bands at 66 k-points): 15 s on 4 vCPUs (Intel Xeon).", "r²SCAN single point with band energies, 2 runs (10 atoms, 350 k-points): 9 s (bands at 320 k-points) and 10 s (bands at 165 k-points) on 16 vCPUs (Intel Xeon).", "BoltzTraP2, band interpolation and Boltzmann transport, 2 runs (10 atoms, 8 bands): 4 s (66 irreducible k-points) and 5 s (165 irreducible k-points) on 4 vCPUs (Intel Xeon).", "Together these used 6.7 vCPU-minutes."]}}